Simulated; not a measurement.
{"formula": "VPdPt2", "space_group": "I4/mmm", "property": "orbital make-up of the electronic states", "method": {"name": "r²SCAN, with Löwdin's projections of the states", "program": "our DFT code", "known_error": "In our tests on 61 crystals, our DFT code and VASP agreed within 0.05 eV on a centre and 1 point on a share nine times in ten, but another choice of orbitals often changes a share by 10 to 60% of itself, and typically moves a centre by 0.1 eV, or by 0.3 for an early metal's d and 0.7 for a metal's p."}, "notes": ["Our DFT code projects the states on free atoms' orbitals, made orthogonal by Löwdin's method, and our own script averages over energy, so counts and shares are approximate.", "A shell's centre is the mean energy of the middle 80% of its filled states, over all its element's atoms, and its marks are the means around their 10% and 90% points. Its count includes its share of the bonds, so a formally empty shell has one too.", "Energies are from the Fermi level, and states are counted down to −12 eV, or −17 for V 3d. A shell may have gaps between its marks, so its centre is a mean and needn't be a level. Weight in a distant band can pull a mark far out, and the centre too.", "Densities of states are of both spins, and are converged to about 5%, except beside narrow peaks and in dips. Those at the Fermi level are averaged over about 0.1 eV, so beside a steep edge they take in its tail.", "The rest of the states lies in shells that aren't named, such as most elements' outer s, or in no orbital, as between the atoms. Most metals' empty p shells aren't projected on, so their neighbours' counts and shares take in part of that weight.", "These states are calculated without spin–orbit coupling, which would split Pt 5d.", "The remaining notes are on the crystal's structure and ground state.", "r²SCAN can give a metal moments that are too large, or that the real one lacks, and can choose the wrong order."], "structure": {"cell": {"a": 3.865, "c": 7.817}, "sites": [["V", "2a", 0, 0, 0], ["Pd", "2b", 0, 0, 0.5], ["Pt", "4d", 0, 0.5, 0.25]], "relaxed_in": "r²SCAN", "starting_structure": "a calculated one from the Open Quantum Materials Database"}, "values": {"filled_shells": {"V 3d": {"electrons_per_atom": 3.7, "centre_eV": -2.06, "lower_mark_eV": -5.3, "upper_mark_eV": -0.3}, "Pd 4d": {"electrons_per_atom": 9.2, "centre_eV": -3.23, "lower_mark_eV": -5.6, "upper_mark_eV": -0.9}, "Pt 5d": {"electrons_per_atom": 8.9, "centre_eV": -3.65, "lower_mark_eV": -5.8, "upper_mark_eV": -1.1}}, "states_at_the_fermi_level_per_eV_per_atom": 0.67, "mean_states_per_eV_per_atom_in_ranges_from_the_fermi_level": {"−1.5 to 0 eV": 1.06, "−0.3 to 0 eV": 0.88, "0 to 0.3 eV": 0.59, "0 to 1.5 eV": 0.83}, "shares_at_the_fermi_level_percent": {"V 3d": 48, "Pt 5d": 29, "Pd 4d": 14, "the rest": 9}, "states_at_the_fermi_level_per_eV_per_atom_of_its_element": {"V 3d": 1.28, "Pd 4d": 0.38, "Pt 5d": 0.39}}, "ground_state": {"method": "r²SCAN", "program": "our DFT code", "energy_above_hull_meV_per_atom": 0, "magnetic_order": "antiferromagnetic"}, "notes_on_the_results": {"notes": ["Within 1.5 eV of the Fermi level the density of states, per eV and atom and averaged over about 0.1 eV, is highest (1.33) at −0.60 eV. Within 1.5 eV of the Fermi level it is lowest (0.58) at +0.20 eV."]}, "run_times": {"this_property": ["Our DFT code, r²SCAN single point with density of states (8 atoms, 448 k-points, 2,700-point k-mesh for the density of states, spin-polarised): 43 s on 16 vCPUs (AMD EPYC)."]}}